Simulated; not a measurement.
{"formula": "Na4TlIn3O8", "space_group": "R-3m", "property": "lattice thermal conductivity", "of": {"temperature_K": 600}, "method": {"name": "the phonons' Boltzmann equation with three-phonon, four-phonon and isotope scattering, and wave-like tunnelling between branches, on forces from r²SCAN", "program": "The DFT code, phono3py 4.13 and FourPhonon 1.3, with our own scripts for the force constants", "known_error": "In our test of r²SCAN near 300 K on 7 crystals with such strongly damped phonons, it was typically a factor of 1.4 from the measured value, and mostly too low."}, "notes": ["Tl and In are ordered here on sites with like surroundings, over which a real sample may mix them at random. The conductivity is the ordered model's. Scattering by disorder is left out, so the disordered alloy's may be several times lower, above all where it mixes unlike masses.", "The conductivity is a mean over directions, for the perfect lattice as it is at 0 K, whether or not that survives to this temperature.", "The force constants were fitted to the forces in 84 randomly displaced supercells, with Born charges found by perturbation theory with r²SCAN.", "The strongest bonds set the cubic forces' share, which says little of a loosely held atom.", "The carriers' medians are weighted by the heat that each mode carries, and that of the free path needn't be the product of the other two. These medians follow whichever modes still carry the heat, so more scattering can raise them.", "Branches are counted from the lowest at each wavevector.", "The phonons' mesh has 441 wavevectors, and a listed mode's share of the heat is that of all its equivalent wavevectors together. The modes nearest Γ also stand for the longer waves that the mesh misses, so their shares, and those of the lowest frequencies, depend on the mesh.", "Tunnelling between branches is in the conductivity, and is left out of the shares of the heat and of the medians.", "This cell is nearly made up of copies of a smaller one, whose branches it folds together, so tunnelling's share isn't settled. In our test, on structures that a learned potential relaxed and with its forces, practically pure MgO, Si and AlN in cells of 16 to 64 atoms got 11 to 25% less conductivity than in their own cells, and up to 22% of it counted as tunnelling, against under 1%.", "An element's sites are numbered in the order in which the structure lists them.", "Wavevectors q are in the reciprocal axes of the conventional cell.", "The vibrations are calculated without spin–orbit coupling, which can shift them with such heavy atoms.", "The remaining notes are on the crystal's structure and ground state.", "The gap of an oxide of Zn, Cd, In or tetravalent Sn in r²SCAN is often half the real one."], "caution": "Some of these results are doubtful; see the notes after them.", "structure": {"cell": {"a": 6.545, "c": 16.347}, "sites": [["Na", "3a", 0, 0, 0], ["Na", "9e", 0.5, 0, 0], ["Tl", "3b", 0, 0, 0.5], ["In", "9d", 0.5, 0, 0.5], ["O", "6c", 0, 0, 0.238], ["O", "18h", 0.1614, 0.8386, 0.094]], "relaxed_in": "r²SCAN", "starting_structure": "a calculated one from the Alexandria database"}, "values": {"conductivity_W_per_m_K": 2.9, "conductivity_by_axis_W_per_m_K": {"a": 3.5, "b": 3.5, "c": 1.9}, "isotopically_pure_conductivity_W_per_m_K": 2.9, "conductivity_in_100_nm_grains_W_per_m_K": 2.4, "conductivity_by_axis_within_one_100_nm_grain_W_per_m_K": {"a": 2.9, "b": 2.9, "c": 1.4}, "frequency_below_which_heat_is_carried_in_100_nm_grains_cm-1": {"50%": 74, "90%": 221}, "percent_of_heat_by_the_lowest_three_branches_in_100_nm_grains": 60, "lattice_thermal_diffusivity_mm2_per_s": 0.94, "isochoric_heat_capacity_MJ_per_m3_K": 3.13, "heat_carriers": {"median_free_path_nm": 18, "median_speed_km_per_s": 2.9, "median_lifetime_ps": 5.4, "percent_of_heat_capacity_that_carries_half_the_heat": 0.57}, "frequency_below_which_heat_is_carried_cm-1": {"50%": 59, "90%": 188}, "percent_of_heat_by_frequency_cm-1": {"0 to 50": 38, "50 to 100": 37, "100 to 150": 10, "150 to 200": 6, "200 to 250": 2, "250 to 300": 1, "300 to 350": 2, "over 350": 4}, "percent_of_heat_by_branch": {"1": 14, "2": 30, "3": 24, "4": 10, "5": 1, "6": 1, "7 to 48": 21}, "modes_that_carry_the_most_heat": [{"branch": 3, "at": "q = (1/7, 0, 0)", "equivalent_wavevectors": 6, "frequency_cm-1": 50, "speed_km_per_s": 5.8, "lifetime_ps": 12, "percent_of_heat": 8.8}, {"branch": 2, "at": "q = (0, 1/7, 1/3)", "equivalent_wavevectors": 6, "frequency_cm-1": 34, "speed_km_per_s": 3.1, "lifetime_ps": 26, "percent_of_heat": 4.5}, {"branch": 2, "at": "q = (1/7, 0, 0)", "equivalent_wavevectors": 6, "frequency_cm-1": 28, "speed_km_per_s": 3.3, "lifetime_ps": 19, "percent_of_heat": 4.4}, {"branch": 1, "at": "q = (0, 1/7, 1/3)", "equivalent_wavevectors": 6, "frequency_cm-1": 34, "speed_km_per_s": 3.0, "lifetime_ps": 26, "percent_of_heat": 4.3}, {"branch": 3, "at": "q = (1/7, 0, 1/3)", "equivalent_wavevectors": 6, "frequency_cm-1": 56, "speed_km_per_s": 5.2, "lifetime_ps": 8.5, "percent_of_heat": 4.1}, {"branch": 3, "at": "q = (0, 0, 1/3)", "equivalent_wavevectors": 2, "frequency_cm-1": 32, "speed_km_per_s": 4.6, "lifetime_ps": 30, "percent_of_heat": 3.8}, {"branch": 4, "at": "q = (1/7, 1/7, 0)", "equivalent_wavevectors": 6, "frequency_cm-1": 83, "speed_km_per_s": 5.0, "lifetime_ps": 5.9, "percent_of_heat": 2.4}, {"branch": 2, "at": "q = (1/7, 0, 2/3)", "equivalent_wavevectors": 6, "frequency_cm-1": 50, "speed_km_per_s": 2.9, "lifetime_ps": 18, "percent_of_heat": 2.2}], "heat_capacity_weighted_anharmonic_linewidth_percent_of_frequency": 6.6, "cubic_forces_at_classical_thermal_displacements_percent_of_harmonic": 26, "four_phonon_percent_of_heat_carrying_phonons_scattering": 12, "tunnelling_percent_of_conductivity": null}, "ground_state": {"method": "r²SCAN", "program": "dft", "energy_above_hull_meV_per_atom": 5, "magnetic_order": "none"}, "notes_on_the_results": {"notes": ["The conductivity would be 11% higher without four-phonon scattering, and unchanged in the relaxation-time approximation.", "Our own correction for the longest sound waves, which phono3py's mesh samples poorly, gives 13% of the conductivity.", "The grains' walls are taken to scatter every phonon. The conductivity in grains includes 0.53 W/(m K) of tunnelling, which was calculated again with the walls' scattering added to the modes' widths. The values by axis within one grain include tunnelling.", "Tunnelling isn't calculated again for the mean values without four-phonon scattering and with one isotope of each element, but is held at 0.53 W/(m K).", "By the fitted force constants, the lowest optical mode at Γ is 81 cm⁻¹, moving the atoms mostly along c, with 65% of its kinetic energy on Tl and 27% on In; and the lowest mode of the waves that double the cell, at q = (0, 0, 3/2), is 56 cm⁻¹, moving the atoms mostly perpendicular to c, with 50% of its kinetic energy on In, 36% on Tl and 14% on O (10% on O2). A mode can be low because its atoms are heavy, so these shares needn't show which atom is held most loosely.", "At 600 K its phonons are strongly damped. Heat then also shifts their frequencies, which is left out, and can change the value by a third or more.", "A separate calculation of its harmonic spectrum, by frozen waves, found no imaginary mode at its own wavevectors."]}, "run_times": {"this_property": ["Drawing of randomly displaced supercells: 2 s on 4 vCPUs (Intel Xeon).", "r²SCAN single point, 86 runs: from 5 s (48 atoms, 12 k-points) to 47 s (64 atoms, 9 k-points) on 16 vCPUs, summing to 22 min.", "r²SCAN single point, 2 runs (48 atoms, 9 k-points): 26 s each on 4 vCPUs (Intel Xeon).", "r²SCAN DFPT permittivity and Born charges with their ground state (16 atoms, 4×4×4 k-mesh, further k-points of its own for the field's response): 40 s on 16 vCPUs (Intel Xeon).", "phono3py and FourPhonon, phonon Boltzmann transport with three-phonon scattering and randomly sampled four-phonon processes, after a fit of force constants to given forces (16 atoms, 441 three-phonon q-points): 3.1 min on 16 vCPUs (AMD EPYC).", "Together these used 7.0 vCPU-hours."]}}